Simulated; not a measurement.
{"formula": "Ta5Ga2Al", "space_group": "I4/mcm", "property": "orbital make-up of the electronic states", "method": {"name": "r²SCAN, with Löwdin's projections of the states", "program": "our DFT code", "known_error": "In our tests on 61 crystals, our DFT code and VASP agreed within 0.05 eV on a centre and 1 point on a share nine times in ten, but another choice of orbitals often changes a share by 10 to 60% of itself, and typically moves a centre by 0.1 eV, or by 0.3 for an early metal's d and 0.7 for a metal's p."}, "notes": ["Our DFT code projects the states on free atoms' orbitals, made orthogonal by Löwdin's method, and our own script averages over energy, so counts and shares are approximate.", "A shell's centre is the mean energy of the middle 80% of its filled states, over all its element's atoms, and its marks are the means around their 10% and 90% points. Its count includes its share of the bonds, so a formally empty shell has one too.", "Energies are from the Fermi level, and states are counted down to −17 eV. A shell may have gaps between its marks, so its centre is a mean and needn't be a level. Weight in a distant band can pull a mark far out, and the centre too.", "Densities of states are of both spins, and are converged to about 5%, except beside narrow peaks and in dips. Those at the Fermi level are averaged over about 0.1 eV, so beside a steep edge they take in its tail.", "The rest of the states lies in shells that aren't named, such as most elements' outer s, or in no orbital, as between the atoms. Most metals' empty p shells aren't projected on, so their neighbours' counts and shares take in part of that weight.", "These states are calculated without spin–orbit coupling, which would split Ta 5d."], "structure": {"cell": {"a": 10.228, "c": 5.101}, "sites": [["Ta", "4b", 0, 0.5, 0.25], ["Ta", "16k", 0.0766, 0.2215, 0], ["Ga", "8h", 0.1647, 0.6647, 0], ["Al", "4a", 0, 0, 0.25]], "relaxed_in": "r²SCAN", "starting_structure": "a calculated one, made by putting other elements into a structure from the Materials Project or the Crystallography Open Database and relaxing it with the learned potential PET-OMat"}, "values": {"filled_shells": {"Ta 5d": {"electrons_per_atom": 4.0, "centre_eV": -2.07, "lower_mark_eV": -5.2, "upper_mark_eV": -0.5}, "Ga 4s": {"electrons_per_atom": 1.1, "centre_eV": -7.22, "lower_mark_eV": -8.9, "upper_mark_eV": -3.6}, "Ga 4p": {"electrons_per_atom": 2.5, "centre_eV": -2.96, "lower_mark_eV": -6.0, "upper_mark_eV": -1.0}, "Al 3p": {"electrons_per_atom": 2.3, "centre_eV": -3.29, "lower_mark_eV": -7.0, "upper_mark_eV": -1.2}}, "states_at_the_fermi_level_per_eV_per_atom": 0.5, "mean_states_per_eV_per_atom_in_ranges_from_the_fermi_level": {"−1.5 to 0 eV": 0.77, "−0.3 to 0 eV": 0.61, "0 to 0.3 eV": 0.44, "0 to 1.5 eV": 0.48}, "shares_at_the_fermi_level_percent": {"Ta 5d": 85, "Ga 4p": 5, "Al 3p": 3, "Ga 4s": 1, "the rest": 6}, "states_at_the_fermi_level_per_eV_per_atom_of_its_element": {"Ta 5d": 0.68, "Ga 4s": 0.019, "Ga 4p": 0.11, "Al 3p": 0.12}}, "ground_state": {"method": "r²SCAN", "program": "our DFT code", "energy_above_hull_meV_per_atom": 32, "magnetic_order": "none"}, "notes_on_the_results": {"notes": ["Within 1.5 eV of the Fermi level the density of states, per eV and atom and averaged over about 0.1 eV, is highest (1.05) at −1.00 eV. Within 1.5 eV of the Fermi level it is lowest (0.28) at +0.80 eV."]}, "run_times": {"this_property": ["Our DFT code, r²SCAN single point with density of states (16 atoms, 8×8×8 k-mesh, 15×15×15 k-mesh for the density of states): 59 s on 16 vCPUs (AMD EPYC)."]}}